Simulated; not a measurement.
{"formula": "Ag3TiF7", "space_group": "R3m", "property": "dielectric response", "method": {"name": "r²SCAN perturbation theory, at 0 K", "program": "dft", "known_error": "In our tests against measurements, in r²SCAN, electronic permittivities under 5, in transition metals' compounds, were typically 10% off (4 crystals), and static ones under 20 were 4% off (85, mostly measured at room temperature)."}, "notes": ["The indices and the reflectance, at normal incidence, hold well below the gap and above the vibrations, and the polarisability is by Clausius and Mossotti's relation. A single permittivity is a mean over directions, and the single index and the reflectance follow from the mean electronic permittivity. The principal indices are listed lowest first, and the birefringence is their spread.", "Tensors have x along a and y in the plane of a and b, and a Born tensor is that of the atom at its site's listed position, with a row for each direction of the field. An element's sites are numbered in the structure's order.", "The listed frequencies are harmonic, at Γ and transverse, with each degenerate set given once. Stability away from Γ wasn't calculated.", "The static permittivity is for a cell that keeps its shape, so it leaves out any part from a piezoelectric strain.", "The remaining notes are on the crystal's structure and ground state.", "r²SCAN puts Cu's and Ag's filled d levels too high, so such a compound's gap is typically 1 to 2 eV too narrow, and can close."], "values": {"static_permittivity": 9.19, "electronic_permittivity": 3.45, "ionic_permittivity": 5.74, "refractive_index": 1.86, "principal_refractive_indices": [1.828, 1.871, 1.871], "birefringence": 0.043, "reflectance_below_the_gap": 0.09, "electronic_polarisability_Å3_per_formula_unit": 15.6, "static_permittivity_tensor": [[9.98, 0, 0], [0, 9.98, 0], [0, 0, 7.59]], "electronic_permittivity_tensor": [[3.5, 0, 0], [0, 3.5, 0], [0, 0, 3.34]], "born_charges_e": [{"site": "Ag", "mean": 1.45, "tensor": [[1.27, 0.22, 0.18], [0.22, 1.53, -0.11], [0.2, -0.11, 1.55]]}, {"site": "Ti", "mean": 4.52, "tensor": [[4.54, 0, 0], [0, 4.54, 0], [0, 0, 4.47]]}, {"site": "F1", "mean": -1.18, "tensor": [[-0.85, 0, 0], [0, -0.85, 0], [0, 0, -1.85]]}, {"site": "F2", "mean": -1.3, "tensor": [[-1.43, 0.38, -0.3], [0.38, -0.99, 0.17], [-0.42, 0.25, -1.48]]}, {"site": "F3", "mean": -1.26, "tensor": [[-1.66, 0.41, -0.33], [0.41, -1.19, 0.19], [-0.38, 0.22, -0.94]]}], "infrared_active_frequencies_cm-1": [67, 87, 93, 97, 120, 143, 166, 245, 251, 311, 334, 361, 369, 407, 483, 485, 548], "permittivity_that_each_adds": [0.1, 0.59, 0.03, 0.0, 0.63, 1.89, 0.73, 0.11, 0.09, 0.03, 0.24, 0.16, 0.01, 0.01, 0.36, 0.74, 0.01], "other_optical_frequencies_cm-1": [71, 94, 285], "highest_polar_longitudinal_frequency_cm-1": 580}, "structure": {"cell": {"a": 7.198, "c": 9.718}, "sites": [["Ag", "9b", 0.1387, 0.8613, 0], ["Ti", "3a", 0, 0, 0.6222], ["F", "3a", 0, 0, 0.4251], ["F", "9b", 0.1188, 0.8812, 0.7574], ["F", "9b", 0.1834, 0.8166, 0.2424]], "relaxed_in": "r²SCAN", "starting_structure": "a calculated one from the Alexandria database"}, "ground_state": {"method": "r²SCAN", "program": "dft", "energy_above_hull_meV_per_atom": 31, "magnetic_order": "none"}, "notes_on_the_results": {"notes": ["Of the 5.74 that the ions add to the mean permittivity, 1.89 comes from the vibration at 143 cm⁻¹ (kinetic energy 49% F and 46% Ag), 0.74 from that at 485 cm⁻¹ (57% F and 43% Ti) and 0.73 from that at 166 cm⁻¹ (46% F, 37% Ag and 17% Ti). The lowest vibration that adds 0.1 or more is at 67 cm⁻¹ (62% Ag and 33% F), and adds 0.10. The polar vibrations' mean frequency, weighted by what each adds and taken over inverse squares, is 144 cm⁻¹.", "The lowest optical vibration's kinetic energy is 62% Ag and 33% F, and the highest one's 99% F."]}, "run_times": {"this_property": ["r²SCAN DFPT Γ-point phonons, permittivity and Born charges with their ground state (11 atoms, 108 k-points, further k-points of its own for the field's response): 40 s on 16 vCPUs (Intel Xeon)."]}}